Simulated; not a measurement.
{"formula": "Gd2Pd2In", "space_group": "P4/mbm", "property": "magnetic moments under pressure", "method": {"name": "r²SCAN, from cells of slightly less and more volume with the shape and atoms relaxed, at 0 K", "program": "dft", "known_error": "In our tests of r²SCAN on three strongly magnetic metals, the net moment's fall with pressure was within 12% of the measured one in two of them, but three times too small in YFe₂, and in 29 crystals whose d ln m/d ln V was 1 or more, another meta-GGA found no magnetic order in half, and typically differed by a factor of two in the rest."}, "notes": ["The remaining notes are on the crystal's structure and ground state.", "r²SCAN can choose the wrong magnetic order in a metal."], "caution": "The crystal's structure or ground state is in some doubt; see the notes after the results.", "values": {"log_moment_slope_with_log_volume": 0.03, "hydrostatic_bulk_modulus_GPa": 89.0}, "structure": {"cell": {"a": 7.72, "c": 3.767}, "sites": [["Gd", "4g", 0.1751, 0.6751, 0], ["Pd", "4h", 0.3722, 0.8722, 0.5], ["In", "2b", 0, 0, 0.5]], "relaxed_in": "r²SCAN", "starting_structure": "a calculated one from the Materials Project"}, "ground_state": {"method": "r²SCAN", "program": "dft", "energy_above_hull_meV_per_atom": 0, "magnetic_order": "antiferromagnetic"}, "notes_on_the_results": {"notes": ["With 2% less and more volume (steps of 0.02 in ln V), and the shape and atoms relaxed, in the same magnetic order, the pressure changes by +1.86 and −1.70 GPa, which is a bulk modulus of 89.0 GPa. Each 1% of volume changes a by 0.32% and c by 0.35%.", "The integral of the spin density's size, which is 2.94 μB per atom, changes by −0.06% when squeezed and by +0.06% when stretched, so d ln m/d ln V is 0.03.", "The remaining notes are on the crystal's structure and ground state.", "Learned potentials relaxed some other structures of this formula and put them higher, and DFT didn't calculate them, so one may still be lower."]}, "run_times": {"this_property": ["r²SCAN relaxation in a fixed cell, 5 runs (20 atoms, 200 k-points, spin-polarised): from 34 s (1 step) to 87 s (3 steps) on 16 vCPUs (AMD EPYC), summing to 4.9 min."]}}